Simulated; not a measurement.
{"formula": "Tl2CdSnSe4", "space_group": "I-42m", "property": "relaxed structure and ground state", "method": {"name": "r²SCAN0", "program": "dft", "in_general": "The crystal is relaxed with density functional theory in a plane-wave PAW code, using r²SCAN0, a hybrid of r²SCAN with a quarter of exact exchange, with spin. DFT starts from a learned potential's guess (PET-MAD or PET-OMat) where that lies near the starting structure, and from the starting structure too where the guess goes far. A few collinear magnetic orders are tried wherever a moment survives, and the relaxation keeps the starting symmetry unless such an order lowers it. All this is at 0 K, for perfectly ordered crystals, without zero-point energy, spin–orbit coupling, a Hubbard U or long-range dispersion forces. Here r²SCAN relaxes each crystal first and searches its magnetic orders. r²SCAN0 then relaxes it again on a coarser k-mesh, and its energy is corrected to the usual mesh by the change that r²SCAN shows between the two. In HSE06, where we tested it, that leaves an error of about 2 meV per atom in an insulator, and up to 20 in a metal. Where both functionals give a crystal no moments and a gap of over 0.15 eV, and r²SCAN shows that the coarser mesh displaces its structure, that is corrected in the same way.", "caveats": ["Here k is in the reciprocal axes of the conventional cell. r²SCAN0 is meant for wide gaps. In our tests, those that it put under 5 eV were 0.8 eV too wide on average.", "Spin–orbit coupling, which is left out, may narrow this gap. In our tests on 202 insulators with thallium, pooled over methods from PBE and r²SCAN to hybrids and G₀W₀, it took 0.15 eV off the gap in the median, and up to 1.0."]}, "values": {"volume_Å3_per_atom": 28.73, "density_g_per_cm3": 6.91, "formation_energy_eV_per_atom": -0.623, "band_gap_eV": 2.12, "least_direct_gap_eV": 2.12, "magnetic_order": "none"}, "structure": {"cell": {"a": 8.149, "c": 6.921}, "sites": [["Tl", "4c", 0, 0.5, 0], ["Cd", "2a", 0, 0, 0], ["Sn", "2b", 0, 0, 0.5], ["Se", "8i", 0.1696, 0.1696, 0.2673]], "relaxed_in": "r²SCAN0", "starting_structure": "a calculated one, made by putting other elements into a structure from the Materials Project or the Crystallography Open Database and relaxing it with the learned potential PET-OMat", "before_relaxation": {"space_group": "I-42m", "cell": {"a": 8.253, "c": 7.038}, "sites": [["Tl", "4c", 0, 0.5, 0], ["Cd", "2a", 0, 0, 0], ["Sn", "2b", 0, 0, 0.5], ["Se", "8i", 0.1704, 0.1704, 0.2661]]}}, "notes_on_the_results": {"notes": ["Relaxed Tl₂CdSnSe₄: space group I-42m, 8 atoms in the primitive cell, 28.73 Å³ per atom, 6.91 g/cm³", "Neighbours: Tl has 8 Se (4 at 3.43 and 4 at 3.55 Å) and 2 Tl at 3.46 Å. Cd has 4 Se at 2.69 Å [CdSe₄ tetrahedron, angles 93 to 118°]. Sn has 4 Se at 2.53 Å [SnSe₄ tetrahedron, angles 101 to 114°]. Se has 1 Sn at 2.53 Å, 1 Cd at 2.69 Å (Sn–Se–Cd 83°) and 4 Tl (2 at 3.43 and 2 at 3.55 Å). The shortest Cd–Sn distance is 3.46 Å.", "Formation energy: −0.623 eV per atom, from hcp Tl (space group P6_3/mmc), hcp Cd (space group P6_3/mmc), grey Sn (space group Fd-3m) and trigonal Se (space group P3_121).", "Magnetism: no moments.", "r²SCAN had relaxed the crystal to 28.87 Å³ per atom.", "Band gap (r²SCAN0): 2.12 eV, direct, at the zone-boundary point k = (1, 0, 0). Spin–orbit coupling, which is left out, may narrow this gap. In our tests on 202 insulators with thallium, pooled over methods from PBE and r²SCAN to hybrids and G₀W₀, it took 0.15 eV off the gap in the median, and up to 1.0. On this structure r²SCAN's gap is 1.06 eV, and direct. Here k is in the reciprocal axes of the conventional cell. r²SCAN0 is meant for wide gaps. In our tests, those that it put under 5 eV were 0.8 eV too wide on average."]}, "run_times": {"this_calculation": ["The learned potential PET-MAD, first guess at the structure, which DFT may not use (8 atoms): 13 s on 4 vCPUs (AMD EPYC).", "r²SCAN single point, 3 runs (8 atoms): from 8 s (3×3×3 k-mesh) to 17 s (6×6×6 k-mesh) on 4 vCPUs (AMD EPYC), summing to 35 s.", "r²SCAN relaxation, 2 runs (8 atoms, 5 steps): 9 s (45 k-points) and 48 s (192 k-points) on 4 vCPUs.", "r²SCAN0 relaxation (8 atoms, 3×3×3 k-mesh, 6 steps): 65 s on 16 vCPUs (AMD EPYC).", "r²SCAN single point with band energies, 2 runs (8 atoms, 45 k-points): 6 s (bands at 3 k-points) and 15 s (bands at 34 k-points) on 4 vCPUs (AMD EPYC).", "r²SCAN0 single point with band energies (8 atoms, 4×4×4 k-mesh, bands at 1 k-point): 68 s on 16 vCPUs (AMD EPYC).", "Together these used 44 vCPU-minutes."]}}